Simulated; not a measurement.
{"formula": "HfPd3", "space_group": "P6_3/mmc", "property": "relaxed structure and ground state", "method": {"name": "PBEsol", "program": "dft", "in_general": "The crystal is relaxed with density functional theory in a plane-wave PAW code, using PBEsol, a GGA functional, with spin. DFT starts from a learned potential's guess (PET-MAD or PET-OMat) where that lies near the starting structure, and from the starting structure too where the guess goes far. A few collinear magnetic orders are tried wherever a moment survives, and the relaxation keeps the starting symmetry unless such an order lowers it. All this is at 0 K, for perfectly ordered crystals, without zero-point energy, spin–orbit coupling, a Hubbard U or long-range dispersion forces."}, "values": {"volume_Å3_per_atom": 15.48, "density_g_per_cm3": 13.35, "formation_energy_eV_per_atom": -0.9, "band_gap_eV": 0.0, "magnetic_order": "none"}, "structure": {"cell": {"a": 5.587, "c": 9.163}, "sites": [["Hf", "2a", 0, 0, 0], ["Hf", "2c", "1/3", "2/3", 0.25], ["Pd", "6g", 0.5, 0, 0], ["Pd", "6h", 0.8306, 0.6612, 0.25]], "relaxed_in": "PBEsol", "starting_structure": "a measured one from the Crystallography Open Database", "before_relaxation": {"space_group": "P6_3/mmc", "cell": {"a": 5.595, "c": 9.192}, "sites": [["Hf", "2a", 0, 0, 0], ["Hf", "2c", "1/3", "2/3", 0.25], ["Pd", "6g", 0.5, 0, 0], ["Pd", "6h", 0.833, 0.666, 0.25]]}}, "measured": ["Measured at an unlisted temperature: a = 5.595 Å and c = 9.192 Å (Transactions of the Metallurgical Society of AIME 215, 976, 1959; COD 1523506). The relaxed volume is 0.6% smaller. In the measured cell, the relaxed fractional coordinates put every atom within 0.03 Å of its measured place."], "notes_on_the_results": {"notes": ["Relaxed HfPd₃: space group P6_3/mmc, 16 atoms in the primitive cell, 15.48 Å³ per atom, 13.35 g/cm³", "Neighbours: Hf1 has 12 Pd (6 at 2.79 and 6 at 2.82 Å) [cuboctahedron]. Hf2 has 12 Pd (6 at 2.79 and 6 at 2.80 Å) [anticuboctahedron]. Pd1 has 8 Pd at 2.79 Å and 4 Hf (2 at 2.79 and 2 at 2.80 Å) [cuboctahedron]. Pd2 has 8 Pd (2 at 2.75, 4 at 2.79 and 2 at 2.84 Å) and 4 Hf (2 at 2.79 and 2 at 2.82 Å) [anticuboctahedron]. The shortest Hf–Hf distance is 3.96 Å.", "Formation energy: −0.900 eV per atom, from hcp Hf (space group P6_3/mmc) and fcc Pd (space group Fm-3m).", "Magnetism: no moments. No lower state came from starting with parallel spins.", "Band gap (PBEsol): none, so it is a metal. Its electrons could fill whole bands, but these overlap the next by at least 1.03 eV. The density of states at the Fermi level, averaged over about 0.1 eV, is 0.16 per eV per atom."]}, "run_times": {"this_calculation": ["PBEsol single point, 5 runs (16 atoms): from 13 s (196 k-points, light settings) to 29 s (196 k-points, spin-polarised, light settings) on 4 vCPUs (Intel Xeon), summing to 1.8 min.", "PBEsol relaxation (16 atoms, 196 k-points, 5 steps): 33 s on 4 vCPUs (Intel Xeon).", "PBEsol single point with band energies (16 atoms, 245 k-points, bands at 90 k-points): 10 s on 16 vCPUs (AMD EPYC).", "Together these used 12 vCPU-minutes."]}}